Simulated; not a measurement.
{"formula": "Ba2BiCoO6", "space_group": "I4/mmm", "property": "band gap", "method": {"name": "HSE06, without phonons or spin–orbit coupling, but for the values that name the coupling", "program": "dft", "known_error": "In our tests on 44 magnetic insulators of 3d metals, HSE06 missed the measured gap, mostly an edge of absorption, by 0.7 eV on average, and was usually too wide."}, "notes": ["Whether the gap is direct is judged in the zone of the magnetic cell, which is twice as large as the crystal's primitive cell and folds its bands.", "HSE06 can hold up moments and open a false gap in a compound that is really a metal, as many with one d electron or a mixed valence are.", "That is with the moments along c, and is only an estimate, since a magnet's band edges may be other states in the two methods.", "The remaining notes are on the crystal's structure and ground state.", "r²SCAN+U can choose the wrong magnetic order, or give one to a crystal that really has none."], "caution": "The crystal's structure or ground state is in some doubt; see the notes after the results.", "values": {"band_gap_eV": 1.34, "gap_type": "indirect", "least_direct_gap_eV": 1.47, "band_gap_with_spin_orbit_eV": 1.35, "sizes_of_the_largest_moments_within_atomic_spheres_μB": {"Co": 2.96, "O": 0.16}}, "structure": {"cell": {"a": 5.92, "c": 8.066}, "sites": [["Ba", "4d", 0, 0.5, 0.25], ["Bi", "2a", 0, 0, 0], ["Co", "2b", 0, 0, 0.5], ["O", "4e", 0, 0, 0.2686], ["O", "8h", 0.249, 0.249, 0]], "relaxed_in": "r²SCAN+U (U = 2.3 eV on Co)", "starting_structure": "a calculated one from the Alexandria database"}, "ground_state": {"method": "r²SCAN+U", "program": "dft", "energy_above_hull_meV_per_atom": 15, "band_gap_eV": 0.49, "band_gap_with_spin_orbit_eV": 0.5, "magnetic_order": "antiferromagnetic", "kind_of_order_is_decided_in_this_method": false}, "notes_on_the_results": {"notes": ["The gap with spin–orbit coupling is HSE06's, plus the 0.01 eV that the coupling adds to the gap in r²SCAN+U on this structure.", "The coupling changes the ground state's gap by at most a third, and on average narrows its direct gaps by under a third of the least one, so the bands are taken not to be inverted by it.", "The remaining notes are on the crystal's structure and ground state.", "The crystal's relaxation began in space group I4/m with 10 atoms in the primitive cell, and ended within 0.03 Å of the higher symmetry of space group I4/mmm.", "In its magnetic order, a distortion strains the crystal by up to 0.2%, which is averaged out in the structure that is given."]}, "run_times": {"this_property": ["HSE06 single point with band energies (20 atoms, 30 k-points, bands at 1 k-point, spin-polarised): 38 s on 16 vCPUs (AMD EPYC)."]}}